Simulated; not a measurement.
{"defect": "a vacancy of Si", "place": "7.6 Å into the Si₀.₇₅Ge₀.₂₅ from interface 1, the (001) interface of Si₀.₇₅Ge₀.₂₅ under Si", "stack": "Si on Si₀.₇₅Ge₀.₂₅(001)", "series": ["the vacancy at site 66 in a stack of Si₀.₇₅Ge₀.₂₅ on Si(001), and in stacks of the same bonding, by the lattice in the plane"], "model": "The clean cell has 240 atoms and is 12.3 × 12.3 Å in the plane. It repeats 16 Å of Si₀.₇₅Ge₀.₂₅ and 16 Å of Si, with no vacuum. The cell is a coherent (001) superlattice of 16 Å of Si₀.₇₅Ge₀.₂₅ and 16 Å of Si, with Si₀.₇₅Ge₀.₂₅'s r²SCAN lattice constant in the plane (a = 5.495 Å). The Si is stretched by 0.9%. The alloy is quasi-random, with nearly its mean composition in each plane, and its band edges are those of a small cell that was chosen to match larger random ones'. It was built from the ideal lattices, and r²SCAN relaxed its atoms and, with the alloy ordered, its period.", "method": "Plane-wave PAW DFT in our DFT code, with waves that fade out about a cutoff of 510 eV and end at 561, the one k-point (¼, ¼, ¼) and 0.01 eV of Gaussian smearing. The meta-GGA r²SCAN and the screened hybrid HSE06 each relaxed all the atoms, at a fixed lattice. The learned potential PET-MAD, which knows no charge, relaxed 66 starts near this site and proposed 22 forms. Rough neutral single points, and then the relaxed states' orbitals, suggested which charges could be stable with the Fermi level between about -0.2 and 1.1 eV on HSE06's scale below. No charge past ±4 was tried, nor past ±2 in a cell that differs from the clean one only by an O atom or an added H. r²SCAN relaxed the likeliest forms, and some that were built by rule, with the charge +2, +1, 0, −1, −2, −3 or −4. In each charge that it held, it also relaxed any new form among the lowest two that another learned potential found from those forms and 32 or more distortions. That search had two rounds, whose starts and forms are counted together, repeats included. The second had more and other distortions, and handed up to twice as many forms to r²SCAN. HSE06 relaxed the lowest of them and further starts, with the charge +2, +1, 0, −1 or −2. Each charge's lowest state was then solved again, in every functional, with a free spin and a search for lower electronic states. A charge counts only if it stays at the defect. Its periodic images are removed by this study's own solution of Komsa and Pasquarello's model, with a Gaussian charge and a fitted dipole between layers of calculated permittivity, lined up at the far atoms. As a check, HSE06 relaxed each state again in a cell of twice the area, without that search. A layer's band edges are calculated apart, in the same functional on a k-mesh, and lined up by the potential at its inner atoms. They are the bulk material's, and lack a thin layer's confinement, though a monolayer's are those of the lone sheet. A crystal's have r²SCAN's shift from spin–orbit coupling, which nothing else has, and a glass's lie in the tails of its bands. No energy has vibrations or temperature.", "known_errors": "Against 10 measured levels of dangling bonds at Si and SiC under SiO₂, HSE06 was 0.58 eV off on average (28% of the gap). That failed our check, as it did no better between like cases than predicting no change. On Si its +1/0 levels were on average 0.31 eV too low (28%), and its 0/−1 levels 0.13 eV too high (12%). On SiC those of a C adatom over a second-layer C, which may not be the measured centre, were 2.01 eV too high (62%). Against 46 measured levels of main-group defects in bulk crystals, placed in the middle of such stacks' channels, HSE06 gave a value for 43, and was 0.13 eV off on average (7% of the gap). That missed our marks, but beat predicting no change between like cases. Against 24 measured levels of transition metals placed likewise, HSE06 was 0.18 eV off on average (13% of the gap). That passed our check. Against 7 measured valence offsets of heterojunctions, HSE06 was 0.12 eV off on average (23% of their size). That missed our marks, but beat predicting no change between like cases. HSE06's isotropic hyperfine couplings were a median of 22% from 9 measured ones. That missed our marks, but beat predicting no change between like cases. A 4×4 k-mesh moved r²SCAN's formation energies of seven defects by up to 0.03 eV (about 1%) in a stack on Si that is 12 Å wide, and a Si vacancy's by 0.18 eV (about 5%) in one of 11 Å. The search for forms had one round unless the method says two, and it can miss a lower one, above all in a glass. After one round, a harder search put some charge over 0.1 eV lower in r²SCAN in 18 of 70 random defects, by 0.55 eV on average (19% of those formation energies) and up to 1.3. After two, a third round did so in 8 of 50 others, by 0.47 eV on average (23% of those formation energies) and up to 1.0. A state with fewer than two unpaired electrons had our DFT code's light search for lower electronic states, and its standard one lowered none of 180 such states. In 139 defects, VASP's r²SCAN levels on the same structures differed by 0.02 eV on average (0.8% of the first layer's HSE06 gap).", "notes": ["HSE06's charge 0 has opposed spins, and is a broken-symmetry state.", "In HSE06 the conduction band of Si reaches into the gap of Si₀.₇₅Ge₀.₂₅, to 0.82 eV, so a level or a Fermi level over that lies in that band.", "At a level outside the gap of Si₀.₇₅Ge₀.₂₅, one of the two charges would in time give its carrier to those bands. It stays at the defect here, since this thin cell's gap is wider or its own atoms hold it."], "conventions": "Edges, levels and orbitals count from each functional's own valence edge of Si₀.₇₅Ge₀.₂₅, where that layer comes nearest to the defect. A formation energy has the Fermi level there, and exchanges atoms with Si. A solid element has its r²SCAN structure, a dense k-mesh, and no spin unless it's Cr, Mn, Fe, Co or Ni. Atoms keep their numbers in the clean stack. The near atoms' places count from the defect's centre, with z across the layers. Each is at its periodic image nearest that, so a bond may cross the cell's edge. An IAO charge is an atom's charge in our DFT code's intrinsic atomic orbitals. A distortion includes any shift of whole layers against each other, which so small a cell can exaggerate.", "the_site_in_the_clean_stack_in_HSE06": {"atoms": [{"atom": "Si66", "bonds_angstrom": ["Si 2.360", "Si 2.363", "Si 2.367", "Ge 2.397"], "bond_angles_degrees": [108.2, 108.4, 109.5, 109.9, 110.3, 110.5], "iao_charge": 0.02}], "distances_between_its_neighbours_angstrom": [3.85, 3.86, 3.87, 3.88, 3.88, 3.89]}, "band_edges_eV": {"HSE06": {"Si₀.₇₅Ge₀.₂₅": {"valence": 0.0, "conduction": 1.01}, "Si": {"valence": -0.16, "conduction": 0.82}}, "HISS": {"Si₀.₇₅Ge₀.₂₅": {"valence": 0.0, "conduction": 1.27}, "Si": {"valence": -0.18, "conduction": 1.08}}, "TASK": {"Si₀.₇₅Ge₀.₂₅": {"valence": 0.0, "conduction": 0.94}, "Si": {"valence": -0.14, "conduction": 0.71}}, "r²SCAN": {"Si₀.₇₅Ge₀.₂₅": {"valence": 0.0, "conduction": 0.67}, "Si": {"valence": -0.14, "conduction": 0.47}}, "G₀W₀ from HSE06, in the bulk crystal, on HSE06's scale, with no like correction to the defect's levels": {"known_error": "G₀W₀'s edges aren't shown to be better than the hybrids'. It has no vertex terms or vibrations, its gap of Si is 1.41 eV, or 26% over the 1.12 measured at room temperature, and a start from r²SCAN made seven crystals' gaps 6 to 15% narrower.", "Si₀.₇₅Ge₀.₂₅": {"valence": -0.55, "conduction": 0.72}, "Si": {"valence": -0.71, "conduction": 0.55}}}, "lowest held charges as the Fermi level rises through the gap of Si₀.₇₅Ge₀.₂₅": {"HSE06": ["+1", "0", "−1", "−2"], "HISS": ["+1", "0", "−1"], "TASK": ["0", "−1", "−2"], "r²SCAN": ["0", "−1", "−2"]}, "charge_transition_levels": [{"charges": "+2/+1", "eV": {"HSE06": -0.12, "HISS": -0.04, "TASK": -0.24, "r²SCAN": -0.2}, "against Si₀.₇₅Ge₀.₂₅": {"under the valence edge": ["HSE06", "HISS", "TASK", "r²SCAN"]}, "in_HSE06": {"both_charges_can_be_the_lowest": true, "mass_weighted_distortion_angstrom_root_u": 4.5, "from the edges of Si₀.₇₅Ge₀.₂₅, eV": {"over_valence": -0.12, "under_conduction": 1.13}, "from the edges of Si, eV": {"over_valence": 0.04, "under_conduction": 0.94}, "at the fixed atoms of charge +2": {"vertical_level_eV": 0.02, "relaxation_energy_eV": 0.14}, "at the fixed atoms of charge +1": {"vertical_level_eV": -0.23, "relaxation_energy_eV": 0.11}, "eV in a cell of twice the area": -0.12}}, {"charges": "+1/0", "eV": {"HSE06": 0.02, "HISS": 0.1, "TASK": -0.13, "r²SCAN": -0.09}, "against Si₀.₇₅Ge₀.₂₅": {"in the gap": ["HSE06", "HISS"], "under the valence edge": ["TASK", "r²SCAN"]}, "in_HSE06": {"both_charges_can_be_the_lowest": true, "mass_weighted_distortion_angstrom_root_u": 2.0, "from the edges of Si₀.₇₅Ge₀.₂₅, eV": {"over_valence": 0.02, "under_conduction": 0.99}, "from the edges of Si, eV": {"over_valence": 0.18, "under_conduction": 0.8}, "at the fixed atoms of charge +1": {"vertical_level_eV": 0.15, "relaxation_energy_eV": 0.13}, "at the fixed atoms of charge 0": {"vertical_level_eV": -0.06, "relaxation_energy_eV": 0.08}, "eV in a cell of twice the area": -0.01}}, {"charges": "0/−1", "eV": {"HSE06": 0.56, "HISS": 0.72, "TASK": 0.41, "r²SCAN": 0.34}, "against Si₀.₇₅Ge₀.₂₅": {"in the gap": ["HSE06", "HISS", "TASK", "r²SCAN"]}, "in_HSE06": {"both_charges_can_be_the_lowest": true, "mass_weighted_distortion_angstrom_root_u": 4.5, "from the edges of Si₀.₇₅Ge₀.₂₅, eV": {"over_valence": 0.56, "under_conduction": 0.45}, "from the edges of Si, eV": {"over_valence": 0.72, "under_conduction": 0.26}, "at the fixed atoms of charge 0": {"vertical_level_eV": 0.75, "relaxation_energy_eV": 0.19}, "at the fixed atoms of charge −1": {"vertical_level_eV": 0.35, "relaxation_energy_eV": 0.21}, "eV in a cell of twice the area": 0.54}}, {"charges": "−1/−2", "eV": {"HSE06": 0.8, "HISS": 1.33, "TASK": 0.67, "r²SCAN": 0.63}, "against Si₀.₇₅Ge₀.₂₅": {"in the gap": ["HSE06", "TASK", "r²SCAN"], "over the conduction edge": ["HISS"]}, "in_HSE06": {"both_charges_can_be_the_lowest": true, "mass_weighted_distortion_angstrom_root_u": 8.0, "note": "The two charges differ in their bonds, so the distortion and any relaxation energy include that rebonding, which may have a barrier.", "from the edges of Si₀.₇₅Ge₀.₂₅, eV": {"over_valence": 0.8, "under_conduction": 0.2}, "from the edges of Si, eV": {"over_valence": 0.97, "under_conduction": 0.02}, "at the fixed atoms of charge −1": {"vertical_level_eV": 1.08, "relaxation_energy_eV": 0.28}, "at the fixed atoms of charge −2": {"vertical_level_eV": 0.51, "relaxation_energy_eV": 0.3}, "eV in a cell of twice the area": 0.83}}], "U = E(q+1) + E(q−1) − 2E(q), in eV, by q": {"+1": {"HSE06": 0.14, "HISS": 0.14, "TASK": 0.11, "r²SCAN": 0.12}, "0": {"HSE06": 0.54, "HISS": 0.62, "TASK": 0.54, "r²SCAN": 0.43}, "−1": {"HSE06": 0.24, "HISS": 0.61, "TASK": 0.26, "r²SCAN": 0.28}}, "charge_states": [{"charge": "+2", "formation_energy_eV": {"HSE06": 4.06, "HISS": 4.31, "r²SCAN": 4.04}, "in_HSE06": {"net_spin_moment_mu_B": 0, "atoms": [{"atom": "Si54", "bonds_angstrom": {"Si43": 2.346, "Si47": 2.347, "Si64": 2.354}, "bond_angles_degrees": [110.2, 110.5, 112.9], "iao_charge": 0.04, "iao_charge_in_the_clean_stack": 0.0}, {"atom": "Si77", "bonds_angstrom": {"Si87": 2.35, "Si81": 2.352, "Si62": 2.354}, "bond_angles_degrees": [111.1, 111.9, 113.0], "iao_charge": 0.06, "iao_charge_in_the_clean_stack": 0.0}, {"atom": "Si56", "bonds_angstrom": {"Si41": 2.335, "Si61": 2.342, "Si46": 2.343}, "bond_angles_degrees": [111.5, 112.4, 114.4], "iao_charge": 0.07, "iao_charge_in_the_clean_stack": 0.0}, {"atom": "Ge73", "bonds_angstrom": {"Si63": 2.417, "Si83": 2.428, "Ge86": 2.468}, "bond_angles_degrees": [105.8, 107.1, 107.6], "iao_charge": -0.06, "iao_charge_in_the_clean_stack": -0.07}], "distances_across_the_defect_angstrom": {"Si54–Ge73": 3.72, "Si77–Ge73": 3.76, "Si56–Ge73": 3.86, "Si54–Si77": 4.0, "Si54–Si56": 4.03, "Si77–Si56": 4.07}, "largest_move_of_a_host_atom_angstrom": {"within 5 Å": 0.18, "beyond": 0.05}, "localised_orbitals": [{"eV": 0.09, "spin": "both", "filling": 0.0, "share_on_the_near_atoms": 0.6, "largest_shares": {"Si56": 0.16, "Si77": 0.12, "Si54": 0.1, "Ge73": 0.05}}, {"eV": 0.14, "spin": "both", "filling": 0.0, "share_on_the_near_atoms": 0.62, "largest_shares": {"Si77": 0.17, "Si56": 0.15, "Ge73": 0.06, "Si54": 0.05}}, {"eV": 0.17, "spin": "both", "filling": 0.0, "share_on_the_near_atoms": 0.62, "largest_shares": {"Si54": 0.18, "Ge73": 0.16, "Si77": 0.05, "Ge86": 0.04}}], "included_correction_for_periodic_images_eV": 0.15, "near_atoms_angstrom": {"Ge73": [0.61, -1.69, 1.3], "Si54": [1.9, 0.57, -1.36], "Si77": [-0.62, 1.86, 1.47], "Si56": [-1.94, -0.69, -1.42], "Si47": [1.2, 2.39, -2.66], "Si62": [-1.22, 3.58, -0.02], "Si41": [-2.44, 1.22, -2.66], "Si63": [1.23, -3.63, 0.0], "Ge86": [-1.27, -2.41, 2.72], "Si43": [2.42, -1.26, -2.73], "Si64": [3.68, 1.2, 0.05], "Si61": [-3.68, -1.25, 0.04], "Si87": [1.26, 2.43, 2.76], "Si81": [-2.46, 1.18, 2.77], "Si83": [2.48, -1.18, 2.76], "Si46": [-1.2, -2.46, -2.77], "Si57": [0.61, 4.24, -1.34]}}, "change of HSE06's formation energy in a cell of twice the area, eV": 0.05}, {"charge": "+1", "formation_energy_eV": {"HSE06": 3.94, "HISS": 4.27, "r²SCAN": 3.83}, "in_HSE06": {"net_spin_moment_mu_B": 1, "atoms": [{"atom": "Si54", "bonds_angstrom": {"Si43": 2.364, "Si64": 2.382, "Si47": 2.437}, "bond_angles_degrees": [101.6, 102.4, 109.2], "iao_charge": -0.01, "iao_charge_in_the_clean_stack": 0.0}, {"atom": "Si77", "bonds_angstrom": {"Si81": 2.341, "Si62": 2.341, "Si87": 2.355}, "bond_angles_degrees": [109.9, 110.5, 111.1], "iao_charge": -0.06, "iao_charge_in_the_clean_stack": 0.0}, {"atom": "Si56", "bonds_angstrom": {"Si41": 2.318, "Si61": 2.327, "Si46": 2.337}, "bond_angles_degrees": [113.1, 115.6, 117.4], "iao_charge": 0.13, "iao_charge_in_the_clean_stack": 0.0}, {"atom": "Ge73", "bonds_angstrom": {"Si63": 2.419, "Si83": 2.449, "Ge86": 2.569}, "bond_angles_degrees": [99.9, 99.9, 105.8], "iao_charge": -0.08, "iao_charge_in_the_clean_stack": -0.07}], "distances_across_the_defect_angstrom": {"Si54–Ge73": 3.06, "Si77–Ge73": 3.69, "Si54–Si77": 3.8, "Si56–Ge73": 3.87, "Si54–Si56": 3.96, "Si77–Si56": 4.17}, "largest_move_of_a_host_atom_angstrom": {"within 5 Å": 0.45, "beyond": 0.15}, "hirshfeld_spins": {"Si77": 0.45}, "hyperfine_couplings_MHz": [{"atom": "Si77", "isotope": "Si-29", "isotropic": -270.9, "principal_values": [-383.9, -214.7, -214.0]}, {"atom": "Si54", "isotope": "Si-29", "isotropic": -50.2, "principal_values": [-58.3, -46.9, -45.2]}, {"atom": "Ge73", "isotope": "Ge-73", "isotropic": -25.4, "principal_values": [-27.8, -24.7, -23.6]}, {"atom": "Si62", "isotope": "Si-29", "isotropic": -1.4, "principal_values": [-7.1, 0.3, 2.6]}], "localised_orbitals": [{"eV": -0.27, "spin": "up", "filling": 1.0, "share_on_the_near_atoms": 0.41, "largest_shares": {"Si77": 0.17, "Ge73": 0.04, "Si54": 0.03, "Si62": 0.03}}, {"eV": 0.24, "spin": "down", "filling": 0.0, "share_on_the_near_atoms": 0.6, "largest_shares": {"Si56": 0.33}}, {"eV": 0.27, "spin": "up", "filling": 0.0, "share_on_the_near_atoms": 0.59, "largest_shares": {"Si56": 0.35}}, {"eV": 0.52, "spin": "up", "filling": 0.0, "share_on_the_near_atoms": 0.61, "largest_shares": {"Si54": 0.19, "Ge73": 0.16, "Ge86": 0.07, "Si47": 0.05}}], "included_correction_for_periodic_images_eV": 0.03, "near_atoms_angstrom": {"Ge73": [0.73, -1.55, 1.06], "Si54": [1.73, 0.35, -1.12], "Si77": [-0.64, 1.86, 1.44], "Si56": [-2.05, -0.73, -1.51], "Si47": [1.18, 2.26, -2.53], "Ge86": [-1.18, -2.31, 2.6], "Si64": [3.65, 1.16, 0.05], "Si62": [-1.24, 3.62, 0.02], "Si43": [2.42, -1.27, -2.7], "Si41": [-2.47, 1.23, -2.67], "Si63": [1.26, -3.65, -0.01], "Si83": [2.49, -1.18, 2.73], "Si87": [1.22, 2.46, 2.76], "Si61": [-3.71, -1.23, 0.05], "Si81": [-2.46, 1.25, 2.78], "Si46": [-1.2, -2.49, -2.78], "Si57": [0.6, 4.19, -1.32]}}, "change of HSE06's formation energy in a cell of twice the area, eV": 0.05}, {"charge": "0", "formation_energy_eV": {"HSE06": 3.96, "HISS": 4.37, "r²SCAN": 3.74}, "in_HSE06": {"net_spin_moment_mu_B": 0, "atoms": [{"atom": "Si54", "bonds_angstrom": {"Si43": 2.373, "Si64": 2.38, "Si47": 2.464}, "bond_angles_degrees": [100.3, 100.5, 108.8], "iao_charge": 0.01, "iao_charge_in_the_clean_stack": 0.0}, {"atom": "Si77", "bonds_angstrom": {"Si81": 2.339, "Si62": 2.341, "Si87": 2.358}, "bond_angles_degrees": [109.4, 110.4, 110.7], "iao_charge": -0.05, "iao_charge_in_the_clean_stack": 0.0}, {"atom": "Si56", "bonds_angstrom": {"Si41": 2.332, "Si61": 2.337, "Si46": 2.359}, "bond_angles_degrees": [108.4, 110.4, 111.8], "iao_charge": -0.06, "iao_charge_in_the_clean_stack": 0.0}, {"atom": "Ge73", "bonds_angstrom": {"Si63": 2.428, "Si83": 2.44, "Ge86": 2.595}, "bond_angles_degrees": [97.6, 99.1, 106.0], "iao_charge": -0.06, "iao_charge_in_the_clean_stack": -0.07}], "distances_across_the_defect_angstrom": {"Si54–Ge73": 2.92, "Si77–Ge73": 3.66, "Si56–Ge73": 3.69, "Si54–Si77": 3.75, "Si54–Si56": 3.76, "Si77–Si56": 3.95}, "largest_move_of_a_host_atom_angstrom": {"within 5 Å": 0.52, "beyond": 0.18}, "hirshfeld_spins": {"Si77": -0.43, "Si56": 0.43}, "localised_orbitals": [{"eV": -0.11, "spin": "up", "filling": 1.0, "share_on_the_near_atoms": 0.46, "largest_shares": {"Si56": 0.2, "Ge73": 0.04, "Ge31": 0.03, "Si54": 0.03}}, {"eV": -0.11, "spin": "down", "filling": 1.0, "share_on_the_near_atoms": 0.45, "largest_shares": {"Si77": 0.19, "Ge73": 0.04, "Si54": 0.03, "Si62": 0.03}}, {"eV": 0.83, "spin": "down", "filling": 0.0, "share_on_the_near_atoms": 0.6, "largest_shares": {"Si54": 0.16, "Ge73": 0.15, "Ge86": 0.06, "Si47": 0.05}}, {"eV": 0.83, "spin": "up", "filling": 0.0, "share_on_the_near_atoms": 0.6, "largest_shares": {"Si54": 0.18, "Ge73": 0.15, "Ge86": 0.07, "Si47": 0.05}}, {"eV": 0.9, "spin": "down", "filling": 0.0, "share_on_the_near_atoms": 0.61, "largest_shares": {"Si56": 0.32}}], "included_correction_for_periodic_images_eV": 0.0, "near_atoms_angstrom": {"Ge73": [0.79, -1.5, 1.03], "Si54": [1.73, 0.31, -1.05], "Si77": [-0.64, 1.84, 1.42], "Si56": [-1.89, -0.65, -1.36], "Si47": [1.17, 2.22, -2.49], "Ge86": [-1.16, -2.29, 2.56], "Si43": [2.41, -1.27, -2.68], "Si62": [-1.25, 3.62, 0.02], "Si41": [-2.49, 1.19, -2.66], "Si64": [3.66, 1.15, 0.06], "Si63": [1.26, -3.65, -0.01], "Si87": [1.22, 2.44, 2.75], "Si46": [-1.23, -2.45, -2.75], "Si61": [-3.69, -1.22, 0.0], "Si83": [2.51, -1.18, 2.73], "Si81": [-2.46, 1.25, 2.77], "Si57": [0.6, 4.19, -1.31]}}, "change of HSE06's formation energy in a cell of twice the area, eV": 0.02, "higher_forms_without_the_electronic_search": {"HSE06": [{"eV_higher": 0.03, "net_spin_moment_mu_B": 2}], "r²SCAN": [{"eV_higher": 0.02, "net_spin_moment_mu_B": 2}, {"eV_higher": 0.13, "net_spin_moment_mu_B": 0}, {"eV_higher": 0.2, "net_spin_moment_mu_B": 0}]}}, {"charge": "−1", "formation_energy_eV": {"HSE06": 4.52, "HISS": 5.09, "r²SCAN": 4.09}, "in_HSE06": {"net_spin_moment_mu_B": 3, "atoms": [{"atom": "Si54", "bonds_angstrom": {"Si47": 2.359, "Si43": 2.36, "Si64": 2.366}, "bond_angles_degrees": [105.4, 105.8, 107.7], "iao_charge": -0.08, "iao_charge_in_the_clean_stack": 0.0}, {"atom": "Si77", "bonds_angstrom": {"Si87": 2.363, "Si81": 2.364, "Si62": 2.367}, "bond_angles_degrees": [106.5, 107.0, 108.2], "iao_charge": -0.07, "iao_charge_in_the_clean_stack": 0.0}, {"atom": "Si56", "bonds_angstrom": {"Si41": 2.353, "Si61": 2.358, "Si46": 2.359}, "bond_angles_degrees": [106.1, 107.3, 109.3], "iao_charge": -0.07, "iao_charge_in_the_clean_stack": 0.0}, {"atom": "Ge73", "bonds_angstrom": {"Si63": 2.44, "Si83": 2.455, "Ge86": 2.498}, "bond_angles_degrees": [99.4, 101.1, 101.4], "iao_charge": -0.14, "iao_charge_in_the_clean_stack": -0.07}], "distances_across_the_defect_angstrom": {"Si54–Ge73": 3.37, "Si77–Ge73": 3.43, "Si56–Ge73": 3.5, "Si54–Si77": 3.68, "Si54–Si56": 3.71, "Si77–Si56": 3.73}, "largest_move_of_a_host_atom_angstrom": {"within 5 Å": 0.4, "beyond": 0.07}, "hirshfeld_spins": {"Si56": 0.42, "Si77": 0.42, "Si54": 0.4, "Ge73": 0.28}, "hyperfine_couplings_MHz": [{"atom": "Si54", "isotope": "Si-29", "isotropic": -149.5, "principal_values": [-178.8, -134.9, -134.7]}, {"atom": "Si77", "isotope": "Si-29", "isotropic": -143.1, "principal_values": [-175.0, -127.2, -127.1]}, {"atom": "Si56", "isotope": "Si-29", "isotropic": -136.7, "principal_values": [-169.4, -120.3, -120.2]}, {"atom": "Ge73", "isotope": "Ge-73", "isotropic": -93.6, "principal_values": [-100.2, -90.4, -90.3]}], "localised_orbitals": [{"eV": 0.19, "spin": "up", "filling": 1.0, "share_on_the_near_atoms": 0.55, "largest_shares": {"Si56": 0.16, "Si54": 0.09, "Si77": 0.06, "Ge73": 0.04}}, {"eV": 0.23, "spin": "up", "filling": 1.0, "share_on_the_near_atoms": 0.55, "largest_shares": {"Si77": 0.17, "Si56": 0.09, "Si54": 0.06, "Si87": 0.03}}, {"eV": 0.35, "spin": "up", "filling": 1.0, "share_on_the_near_atoms": 0.58, "largest_shares": {"Ge73": 0.19, "Si54": 0.12, "Ge86": 0.05, "Si63": 0.04}}, {"eV": 1.11, "spin": "down", "filling": 0.0, "share_on_the_near_atoms": 0.56, "largest_shares": {"Si56": 0.14, "Ge73": 0.14, "Si83": 0.05, "Si41": 0.03}}, {"eV": 1.19, "spin": "down", "filling": 0.0, "share_on_the_near_atoms": 0.51, "largest_shares": {"Si54": 0.2, "Si77": 0.08, "Si43": 0.04}}, {"eV": 1.24, "spin": "down", "filling": 0.0, "share_on_the_near_atoms": 0.53, "largest_shares": {"Si77": 0.16, "Si56": 0.14, "Si87": 0.03, "Si46": 0.03}}], "included_correction_for_periodic_images_eV": 0.04, "near_atoms_angstrom": {"Ge73": [0.57, -1.53, 1.16], "Si54": [1.75, 0.53, -1.24], "Si77": [-0.58, 1.71, 1.36], "Si56": [-1.77, -0.64, -1.29], "Si47": [1.24, 2.36, -2.63], "Si62": [-1.2, 3.56, 0.03], "Si41": [-2.44, 1.17, -2.63], "Ge86": [-1.21, -2.41, 2.68], "Si63": [1.22, -3.6, 0.05], "Si43": [2.42, -1.21, -2.7], "Si64": [3.65, 1.18, 0.01], "Si87": [1.21, 2.42, 2.74], "Si83": [2.44, -1.22, 2.72], "Si61": [-3.65, -1.23, 0.0], "Si46": [-1.23, -2.42, -2.73], "Si81": [-2.43, 1.21, 2.74], "Si57": [0.61, 4.22, -1.34]}}, "change of HSE06's formation energy in a cell of twice the area, eV": 0.0, "higher_forms_without_the_electronic_search": {"HSE06": [{"eV_higher": 0.01, "net_spin_moment_mu_B": 1}, {"eV_higher": 0.07, "net_spin_moment_mu_B": 1}], "r²SCAN": [{"eV_higher": 0.04, "net_spin_moment_mu_B": 1}, {"eV_higher": 0.08, "net_spin_moment_mu_B": 1}]}}, {"charge": "−2", "formation_energy_eV": {"HSE06": 5.32, "HISS": 6.41, "r²SCAN": 4.72}, "in_HSE06": {"net_spin_moment_mu_B": 0, "atoms": [{"atom": "Si54", "bonds_angstrom": {"Si47": 2.554, "Si43": 2.604, "Ge73": 2.68}, "bond_angles_degrees": [86.6, 95.7, 177.6], "iao_charge": 0.12, "iao_charge_in_the_clean_stack": 0.0}, {"atom": "Si77", "bonds_angstrom": {"Si62": 2.362, "Si87": 2.369, "Si81": 2.439}, "bond_angles_degrees": [99.5, 101.3, 108.5], "iao_charge": -0.12, "iao_charge_in_the_clean_stack": 0.0}, {"atom": "Si56", "bonds_angstrom": {"Si41": 2.351, "Si46": 2.362, "Si61": 2.436}, "bond_angles_degrees": [98.7, 101.9, 107.4], "iao_charge": -0.12, "iao_charge_in_the_clean_stack": 0.0}, {"atom": "Ge73", "bonds_angstrom": {"Si63": 2.398, "Si83": 2.419, "Ge86": 2.536, "Si54": 2.68}, "bond_angles_degrees": [99.2, 101.3, 106.8, 107.5, 108.2, 131.7], "iao_charge": -0.14, "iao_charge_in_the_clean_stack": -0.07}], "distances_across_the_defect_angstrom": {"Si54–Ge73": 2.68, "Si54–Si77": 2.72, "Si54–Si56": 2.74, "Si77–Ge73": 3.54, "Si56–Ge73": 3.58, "Si77–Si56": 3.58}, "new_bonds_angstrom": {"Si54–Ge73": 2.68}, "largest_move_of_a_host_atom_angstrom": {"within 5 Å": 1.09, "beyond": 0.25}, "localised_orbitals": [{"eV": 0.48, "spin": "both", "filling": 1.0, "share_on_the_near_atoms": 0.53, "largest_shares": {"Ge73": 0.1, "Si56": 0.08, "Si47": 0.08, "Si64": 0.07}}, {"eV": 0.53, "spin": "both", "filling": 1.0, "share_on_the_near_atoms": 0.53, "largest_shares": {"Si77": 0.12, "Si43": 0.09, "Si56": 0.06, "Si54": 0.05}}], "included_correction_for_periodic_images_eV": 0.18, "near_atoms_angstrom": {"Si54": [0.98, 0.32, -0.74], "Ge73": [0.8, -1.6, 1.12], "Si77": [-0.38, 1.73, 1.15], "Si56": [-1.54, -0.53, -1.37], "Si47": [1.08, 2.22, -2.45], "Si43": [2.21, -1.14, -2.51], "Si64": [3.41, 1.09, 0.03], "Si81": [-2.28, 1.23, 2.6], "Ge86": [-1.12, -2.35, 2.59], "Si61": [-3.5, -1.16, -0.08], "Si62": [-1.24, 3.62, 0.03], "Si41": [-2.51, 1.17, -2.67], "Si87": [1.23, 2.46, 2.73], "Si46": [-1.26, -2.41, -2.77], "Si63": [1.29, -3.69, 0.04], "Si83": [2.54, -1.24, 2.76], "Si57": [0.57, 4.23, -1.35]}}, "change of HSE06's formation energy in a cell of twice the area, eV": 0.03, "higher_forms_without_the_electronic_search": {"HSE06": [{"eV_higher": 0.04, "net_spin_moment_mu_B": 0}, {"eV_higher": 0.12, "net_spin_moment_mu_B": 2}], "r²SCAN": [{"eV_higher": 0.04, "net_spin_moment_mu_B": 0}, {"eV_higher": 0.07, "net_spin_moment_mu_B": 2}]}}], "charges_tried_and_not_held": {"r²SCAN": {"−3": "an electron lay in the stack's own empty states, wholly or in part", "−4": "an electron lay in the stack's own empty states, wholly or in part"}}, "agreement_of_the_functionals": {"formation_energies_of_one_sign": "5 of 5"}, "run_times": ["r²SCAN relaxation in our DFT code, 58 runs (239 to 240 atoms): 57 to 3,450 s each on 16 vCPUs (AMD EPYC, AMD EPYC 9755, Intel Xeon).", "search of the defect's forms with the learned potential PET-MAD, 2 runs (239 atoms): 373 to 400 s each on 16 vCPUs (Intel Xeon).", "r²SCAN single point with a search for lower states in our DFT code, 6 runs (239 to 240 atoms): 108 to 822 s each on 16 vCPUs (AMD EPYC, AMD EPYC 9755, Intel Xeon 6975P-C).", "r²SCAN rough single points on the proposed forms in our DFT code, 4 runs (239 atoms): 108 to 292 s each on 16 vCPUs (AMD EPYC, Intel Xeon).", "r²SCAN relaxation in our DFT code, 4 runs (239 atoms): 14 to 26 s each on one H100.", "relaxations with a learned potential, and not DFT, 10 runs (239 atoms): 5 to 13 s each on one shared H100.", "HSE06 relaxation in our DFT code (240 atoms): 16 s on one H200.", "HSE06 single point with a search for lower states in our DFT code (240 atoms): 34 s on one H200.", "HSE06 relaxation in our DFT code, 4 runs (239 atoms): 309 to 1,577 s each on 16 vCPUs (AMD EPYC, Intel Xeon).", "HSE06 relaxation in our DFT code, 4 runs (239 atoms): 570 to 971 s each on 32 vCPUs (AMD EPYC, AMD EPYC 9755, Intel Xeon).", "HSE06 relaxation in our DFT code, 8 runs (239 to 480 atoms): 31 to 74 s each on one H100.", "HSE06 single point with a search for lower states in our DFT code, 5 runs (239 atoms): 36 to 105 s each on one H100.", "HISS single point with a search for lower states in our DFT code, 5 runs (239 atoms): 670 to 2,164 s each on 32 vCPUs (AMD EPYC, Intel Xeon).", "HISS single point with a search for lower states in our DFT code (240 atoms): 56 s on one H200.", "TASK single point with a search for lower states in our DFT code, 6 runs (239 to 240 atoms): 107 to 622 s each on 16 vCPUs (AMD EPYC, Intel Xeon).", "HSE06 single point with a search for lower states in our DFT code, 8 runs (239 atoms): 880 to 7,538 s each on 32 vCPUs (AMD EPYC, Intel Xeon)."]}